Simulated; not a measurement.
{"series": "A molecule breaks one of a surface atom's bonds (the proton's relay: none; the surface: Si(100)-(2×1), with one Br on each dimer atom; the site: 1; the bond: to *SiBr (a dimer bond); the atom's end groups: Br; the atom's bonds to the solid: 3)", "what_changes": "the etchant", "about": "These values are gathered from the members' own records, and the series may have further members that aren't given here. A pair of members is compared in the methods that have both. The methods disagree on it if two put it in opposite orders, each by more than any stated margin, and it's otherwise too close to tell if one is within that margin. Signs are counted likewise. A percentage is null where the mean size is within the margin. Agreement between methods doesn't show that they're right.", "quantities": [{"quantity": "the barrier from the lowest earlier minimum on the surface to the saddle, in eV", "methods_and_checks": [{"for": ["Cl₂", "HCl", "HF", "H₂O"], "about": "Plane-wave PAW DFT on slabs in VASP 6.6.1, with no zero-point terms. A learned potential proposed the structures, r²SCAN+rVV10 converged them, and any other method is a single point on those. Where 17 saddles from the same search were set against experiments, mostly for small molecules on silicon and metals, r²SCAN+rVV10's energy from the gas was off by 0.38 eV on average (70% of their mean size), and too low in 16. Against seven measured activation energies of eliminations from silanes, halodisilanes and germanes in the gas, r²SCAN+rVV10 with zero-point terms was off by 0.18 eV on average (8%), and missed our mark on the changes between like reactions (0.28 eV off, or about 100% of their mean size). On those molecules ωB97M-V (7%) and CCSD(T) (5%) met our marks. The highest step of one atom's removal didn't predict the measured activation energies of eight whole etches of Si and SiO₂, and missed our mark. Three of those, all by halogens or their atoms, had a stage for which no path to a stable product was found, and the other five were off by 0.8 eV on average (about 80%). These checks, and any counts of repeated searches, are from calculations in our DFT code, another code. The quickest 26 of 28 steps that were searched afresh in both codes had the same sort of outcome, though in one a search found only a part of the path. Their r²SCAN+rVV10 barriers and other energies differed by a mean 0.018 eV (under 2%), and by at most 0.05 eV but for two reaction energies (0.13 and 0.28 eV), whose searches probably found different products. The other 2 weren't compared. RPBE has no dispersion term, so can put a state that dispersion binds, as it does a large adsorbed molecule, far too high. The methods' agreement is therefore also counted without it. A value “on a cluster” is a hybrid's on the slab, corrected to the named method on a cluster that is cut from it, and so isn't independent of that hybrid's."}, {"for": ["F₂"], "about": "Plane-wave PAW DFT on slabs in VASP 6.6.1, with no zero-point terms. A learned potential proposed the structures, r²SCAN+rVV10 converged them, and any other method is a single point on those. Where 17 saddles from the same search were set against experiments, mostly for small molecules on silicon and metals, r²SCAN+rVV10's energy from the gas was off by 0.38 eV on average (70% of their mean size), and too low in 16. Against seven measured activation energies of eliminations from silanes, halodisilanes and germanes in the gas, r²SCAN+rVV10 with zero-point terms was off by 0.18 eV on average (8%), and missed our mark on the changes between like reactions (0.28 eV off, or about 100% of their mean size). On those molecules ωB97M-V (7%) and CCSD(T) (5%) met our marks. The highest step of one atom's removal didn't predict the measured activation energies of eight whole etches of Si and SiO₂, and missed our mark. Three of those, all by halogens or their atoms, had a stage for which no path to a stable product was found, and the other five were off by 0.8 eV on average (about 80%). These checks, and any counts of repeated searches, are from calculations in our DFT code, another code. The quickest 26 of 28 steps that were searched afresh in both codes had the same sort of outcome, though in one a search found only a part of the path. Their r²SCAN+rVV10 barriers and other energies differed by a mean 0.018 eV (under 2%), and by at most 0.05 eV but for two reaction energies (0.13 and 0.28 eV), whose searches probably found different products. The other 2 weren't compared. RPBE has no dispersion term, so can put a state that dispersion binds, as it does a large adsorbed molecule, far too high. The methods' agreement is therefore also counted without it."}], "members": [{"member": "Cl₂", "note": "Its own record lists a doubt.", "r²SCAN+rVV10": 0.95, "HSE06-D3(BJ)": 1.07, "rev-vdW-DF2": 0.78, "RPBE": 1.53, "ωB97M-V on a cluster": 1.27}, {"member": "F₂", "note": "No path was found. A search for the etchant's first reaction there has a record of its own."}, {"member": "HCl", "r²SCAN+rVV10": 2.07, "HSE06-D3(BJ)": 2.17, "rev-vdW-DF2": 1.89, "RPBE": 2.71, "ωB97M-V on a cluster": 2.28}, {"member": "HF", "r²SCAN+rVV10": 1.97, "HSE06-D3(BJ)": 2.0, "rev-vdW-DF2": 1.83, "RPBE": 2.01, "ωB97M-V on a cluster": 2.04}, {"member": "H₂O", "r²SCAN+rVV10": 1.85, "HSE06-D3(BJ)": 1.87, "rev-vdW-DF2": 1.76, "RPBE": 1.94, "ωB97M-V on a cluster": 1.92}], "agreement": {"margin": 0.03, "all methods but RPBE and ωB97M-V on a cluster": {"on_each_member's_sign": {"agree": 4, "disagree": 0}, "on_each_pair's_order": {"agree": 6, "disagree": 0}}, "all methods": {"on_each_member's_sign": {"agree": 4, "disagree": 0}, "on_each_pair's_order": {"agree": 6, "disagree": 0}}, "HSE06-D3(BJ) against r²SCAN+rVV10": {"on_each_member's_sign": {"agree": 4, "disagree": 0}, "on_each_pair's_order": {"agree": 6, "disagree": 0}, "mean_difference": 0.0675, "mean_absolute_difference_as_percent_of_the_mean_size": 3.9, "mean_absolute_difference_in_changes_between_members_as_percent_of_their_mean_size": 10.6}, "rev-vdW-DF2 against r²SCAN+rVV10": {"on_each_member's_sign": {"agree": 4, "disagree": 0}, "on_each_pair's_order": {"agree": 6, "disagree": 0}, "mean_difference": -0.145, "mean_absolute_difference_as_percent_of_the_mean_size": 8.5, "mean_absolute_difference_in_changes_between_members_as_percent_of_their_mean_size": 8.6}, "RPBE against r²SCAN+rVV10": {"on_each_member's_sign": {"agree": 4, "disagree": 0}, "on_each_pair's_order": {"agree": 6, "disagree": 0}, "mean_difference": 0.337, "mean_absolute_difference_as_percent_of_the_mean_size": 19.7, "mean_absolute_difference_in_changes_between_members_as_percent_of_their_mean_size": 65.8}, "ωB97M-V on a cluster against r²SCAN+rVV10": {"on_each_member's_sign": {"agree": 4, "disagree": 0}, "on_each_pair's_order": {"agree": 6, "disagree": 0}, "mean_difference": 0.167, "mean_absolute_difference_as_percent_of_the_mean_size": 9.8, "mean_absolute_difference_in_changes_between_members_as_percent_of_their_mean_size": 25.6}}}, {"quantity": "the largest rise on the whole way from the reactants to the products, any desorption included, in eV", "methods_and_checks": [{"for": ["Cl₂", "HCl", "HF", "H₂O"], "about": "Plane-wave PAW DFT on slabs in VASP 6.6.1, with no zero-point terms. A learned potential proposed the structures, r²SCAN+rVV10 converged them, and any other method is a single point on those. Where 17 saddles from the same search were set against experiments, mostly for small molecules on silicon and metals, r²SCAN+rVV10's energy from the gas was off by 0.38 eV on average (70% of their mean size), and too low in 16. Against seven measured activation energies of eliminations from silanes, halodisilanes and germanes in the gas, r²SCAN+rVV10 with zero-point terms was off by 0.18 eV on average (8%), and missed our mark on the changes between like reactions (0.28 eV off, or about 100% of their mean size). On those molecules ωB97M-V (7%) and CCSD(T) (5%) met our marks. The highest step of one atom's removal didn't predict the measured activation energies of eight whole etches of Si and SiO₂, and missed our mark. Three of those, all by halogens or their atoms, had a stage for which no path to a stable product was found, and the other five were off by 0.8 eV on average (about 80%). These checks, and any counts of repeated searches, are from calculations in our DFT code, another code. The quickest 26 of 28 steps that were searched afresh in both codes had the same sort of outcome, though in one a search found only a part of the path. Their r²SCAN+rVV10 barriers and other energies differed by a mean 0.018 eV (under 2%), and by at most 0.05 eV but for two reaction energies (0.13 and 0.28 eV), whose searches probably found different products. The other 2 weren't compared. RPBE has no dispersion term, so can put a state that dispersion binds, as it does a large adsorbed molecule, far too high. The methods' agreement is therefore also counted without it. A value “on a cluster” is a hybrid's on the slab, corrected to the named method on a cluster that is cut from it, and so isn't independent of that hybrid's."}, {"for": ["F₂"], "about": "Plane-wave PAW DFT on slabs in VASP 6.6.1, with no zero-point terms. A learned potential proposed the structures, r²SCAN+rVV10 converged them, and any other method is a single point on those. Where 17 saddles from the same search were set against experiments, mostly for small molecules on silicon and metals, r²SCAN+rVV10's energy from the gas was off by 0.38 eV on average (70% of their mean size), and too low in 16. Against seven measured activation energies of eliminations from silanes, halodisilanes and germanes in the gas, r²SCAN+rVV10 with zero-point terms was off by 0.18 eV on average (8%), and missed our mark on the changes between like reactions (0.28 eV off, or about 100% of their mean size). On those molecules ωB97M-V (7%) and CCSD(T) (5%) met our marks. The highest step of one atom's removal didn't predict the measured activation energies of eight whole etches of Si and SiO₂, and missed our mark. Three of those, all by halogens or their atoms, had a stage for which no path to a stable product was found, and the other five were off by 0.8 eV on average (about 80%). These checks, and any counts of repeated searches, are from calculations in our DFT code, another code. The quickest 26 of 28 steps that were searched afresh in both codes had the same sort of outcome, though in one a search found only a part of the path. Their r²SCAN+rVV10 barriers and other energies differed by a mean 0.018 eV (under 2%), and by at most 0.05 eV but for two reaction energies (0.13 and 0.28 eV), whose searches probably found different products. The other 2 weren't compared. RPBE has no dispersion term, so can put a state that dispersion binds, as it does a large adsorbed molecule, far too high. The methods' agreement is therefore also counted without it."}], "members": [{"member": "Cl₂", "note": "Its own record lists a doubt.", "r²SCAN+rVV10": 0.95, "HSE06-D3(BJ)": 1.07, "rev-vdW-DF2": 0.78, "RPBE": 1.64, "ωB97M-V on a cluster": 1.27}, {"member": "F₂", "note": "No path was found. A search for the etchant's first reaction there has a record of its own."}, {"member": "HCl", "r²SCAN+rVV10": 2.07, "HSE06-D3(BJ)": 2.17, "rev-vdW-DF2": 1.89, "RPBE": 2.74, "ωB97M-V on a cluster": 2.28}, {"member": "HF", "r²SCAN+rVV10": 1.97, "HSE06-D3(BJ)": 2.0, "rev-vdW-DF2": 1.83, "RPBE": 2.34, "ωB97M-V on a cluster": 2.04}, {"member": "H₂O", "r²SCAN+rVV10": 1.85, "HSE06-D3(BJ)": 1.87, "rev-vdW-DF2": 1.76, "RPBE": 2.35, "ωB97M-V on a cluster": 1.92}], "agreement": {"margin": 0.03, "all methods but RPBE and ωB97M-V on a cluster": {"on_each_member's_sign": {"agree": 4, "disagree": 0}, "on_each_pair's_order": {"agree": 6, "disagree": 0}}, "all methods": {"on_each_member's_sign": {"agree": 4, "disagree": 0}, "on_each_pair's_order": {"agree": 5, "disagree": 0, "too_close_to_tell": 1}}, "HSE06-D3(BJ) against r²SCAN+rVV10": {"on_each_member's_sign": {"agree": 4, "disagree": 0}, "on_each_pair's_order": {"agree": 6, "disagree": 0}, "mean_difference": 0.0675, "mean_absolute_difference_as_percent_of_the_mean_size": 3.9, "mean_absolute_difference_in_changes_between_members_as_percent_of_their_mean_size": 10.6}, "rev-vdW-DF2 against r²SCAN+rVV10": {"on_each_member's_sign": {"agree": 4, "disagree": 0}, "on_each_pair's_order": {"agree": 6, "disagree": 0}, "mean_difference": -0.145, "mean_absolute_difference_as_percent_of_the_mean_size": 8.5, "mean_absolute_difference_in_changes_between_members_as_percent_of_their_mean_size": 8.6}, "RPBE against r²SCAN+rVV10": {"on_each_member's_sign": {"agree": 4, "disagree": 0}, "on_each_pair's_order": {"agree": 5, "disagree": 0, "too_close_to_tell": 1}, "mean_difference": 0.558, "mean_absolute_difference_as_percent_of_the_mean_size": 32.6, "mean_absolute_difference_in_changes_between_members_as_percent_of_their_mean_size": 32.5}, "ωB97M-V on a cluster against r²SCAN+rVV10": {"on_each_member's_sign": {"agree": 4, "disagree": 0}, "on_each_pair's_order": {"agree": 6, "disagree": 0}, "mean_difference": 0.167, "mean_absolute_difference_as_percent_of_the_mean_size": 9.8, "mean_absolute_difference_in_changes_between_members_as_percent_of_their_mean_size": 25.6}}}, {"quantity": "the saddle's energy from the gas, in eV", "methods_and_checks": [{"for": ["Cl₂", "HCl", "HF", "H₂O"], "about": "Plane-wave PAW DFT on slabs in VASP 6.6.1, with no zero-point terms. A learned potential proposed the structures, r²SCAN+rVV10 converged them, and any other method is a single point on those. Where 17 saddles from the same search were set against experiments, mostly for small molecules on silicon and metals, r²SCAN+rVV10's energy from the gas was off by 0.38 eV on average (70% of their mean size), and too low in 16. Against seven measured activation energies of eliminations from silanes, halodisilanes and germanes in the gas, r²SCAN+rVV10 with zero-point terms was off by 0.18 eV on average (8%), and missed our mark on the changes between like reactions (0.28 eV off, or about 100% of their mean size). On those molecules ωB97M-V (7%) and CCSD(T) (5%) met our marks. The highest step of one atom's removal didn't predict the measured activation energies of eight whole etches of Si and SiO₂, and missed our mark. Three of those, all by halogens or their atoms, had a stage for which no path to a stable product was found, and the other five were off by 0.8 eV on average (about 80%). These checks, and any counts of repeated searches, are from calculations in our DFT code, another code. The quickest 26 of 28 steps that were searched afresh in both codes had the same sort of outcome, though in one a search found only a part of the path. Their r²SCAN+rVV10 barriers and other energies differed by a mean 0.018 eV (under 2%), and by at most 0.05 eV but for two reaction energies (0.13 and 0.28 eV), whose searches probably found different products. The other 2 weren't compared. RPBE has no dispersion term, so can put a state that dispersion binds, as it does a large adsorbed molecule, far too high. The methods' agreement is therefore also counted without it. A value “on a cluster” is a hybrid's on the slab, corrected to the named method on a cluster that is cut from it, and so isn't independent of that hybrid's."}, {"for": ["F₂"], "about": "Plane-wave PAW DFT on slabs in VASP 6.6.1, with no zero-point terms. A learned potential proposed the structures, r²SCAN+rVV10 converged them, and any other method is a single point on those. Where 17 saddles from the same search were set against experiments, mostly for small molecules on silicon and metals, r²SCAN+rVV10's energy from the gas was off by 0.38 eV on average (70% of their mean size), and too low in 16. Against seven measured activation energies of eliminations from silanes, halodisilanes and germanes in the gas, r²SCAN+rVV10 with zero-point terms was off by 0.18 eV on average (8%), and missed our mark on the changes between like reactions (0.28 eV off, or about 100% of their mean size). On those molecules ωB97M-V (7%) and CCSD(T) (5%) met our marks. The highest step of one atom's removal didn't predict the measured activation energies of eight whole etches of Si and SiO₂, and missed our mark. Three of those, all by halogens or their atoms, had a stage for which no path to a stable product was found, and the other five were off by 0.8 eV on average (about 80%). These checks, and any counts of repeated searches, are from calculations in our DFT code, another code. The quickest 26 of 28 steps that were searched afresh in both codes had the same sort of outcome, though in one a search found only a part of the path. Their r²SCAN+rVV10 barriers and other energies differed by a mean 0.018 eV (under 2%), and by at most 0.05 eV but for two reaction energies (0.13 and 0.28 eV), whose searches probably found different products. The other 2 weren't compared. RPBE has no dispersion term, so can put a state that dispersion binds, as it does a large adsorbed molecule, far too high. The methods' agreement is therefore also counted without it."}], "members": [{"member": "Cl₂", "note": "Its own record lists a doubt.", "r²SCAN+rVV10": 0.75, "HSE06-D3(BJ)": 0.86, "rev-vdW-DF2": 0.57, "RPBE": 1.64, "ωB97M-V on a cluster": 1.1}, {"member": "F₂", "note": "No path was found. A search for the etchant's first reaction there has a record of its own."}, {"member": "HCl", "r²SCAN+rVV10": 1.87, "HSE06-D3(BJ)": 1.96, "rev-vdW-DF2": 1.71, "RPBE": 2.74, "ωB97M-V on a cluster": 2.09}, {"member": "HF", "r²SCAN+rVV10": 1.72, "HSE06-D3(BJ)": 1.88, "rev-vdW-DF2": 1.65, "RPBE": 2.34, "ωB97M-V on a cluster": 1.91}, {"member": "H₂O", "r²SCAN+rVV10": 1.54, "HSE06-D3(BJ)": 1.63, "rev-vdW-DF2": 1.49, "RPBE": 2.35, "ωB97M-V on a cluster": 1.66}], "agreement": {"margin": 0.03, "all methods but RPBE and ωB97M-V on a cluster": {"on_each_member's_sign": {"agree": 4, "disagree": 0}, "on_each_pair's_order": {"agree": 6, "disagree": 0}}, "all methods": {"on_each_member's_sign": {"agree": 4, "disagree": 0}, "on_each_pair's_order": {"agree": 5, "disagree": 0, "too_close_to_tell": 1}}, "HSE06-D3(BJ) against r²SCAN+rVV10": {"on_each_member's_sign": {"agree": 4, "disagree": 0}, "on_each_pair's_order": {"agree": 6, "disagree": 0}, "mean_difference": 0.112, "mean_absolute_difference_as_percent_of_the_mean_size": 7.7, "mean_absolute_difference_in_changes_between_members_as_percent_of_their_mean_size": 6.5}, "rev-vdW-DF2 against r²SCAN+rVV10": {"on_each_member's_sign": {"agree": 4, "disagree": 0}, "on_each_pair's_order": {"agree": 6, "disagree": 0}, "mean_difference": -0.115, "mean_absolute_difference_as_percent_of_the_mean_size": 7.8, "mean_absolute_difference_in_changes_between_members_as_percent_of_their_mean_size": 13.6}, "RPBE against r²SCAN+rVV10": {"on_each_member's_sign": {"agree": 4, "disagree": 0}, "on_each_pair's_order": {"agree": 5, "disagree": 0, "too_close_to_tell": 1}, "mean_difference": 0.797, "mean_absolute_difference_as_percent_of_the_mean_size": 54.3, "mean_absolute_difference_in_changes_between_members_as_percent_of_their_mean_size": 24.6}, "ωB97M-V on a cluster against r²SCAN+rVV10": {"on_each_member's_sign": {"agree": 4, "disagree": 0}, "on_each_pair's_order": {"agree": 6, "disagree": 0}, "mean_difference": 0.22, "mean_absolute_difference_as_percent_of_the_mean_size": 15.0, "mean_absolute_difference_in_changes_between_members_as_percent_of_their_mean_size": 20.3}}}, {"quantity": "the adsorption energy, in eV", "methods_and_checks": [{"for": ["Cl₂", "HCl", "HF", "H₂O"], "about": "Plane-wave PAW DFT on slabs in VASP 6.6.1, with no zero-point terms. A learned potential proposed the structures, r²SCAN+rVV10 converged them, and any other method is a single point on those. Where 17 saddles from the same search were set against experiments, mostly for small molecules on silicon and metals, r²SCAN+rVV10's energy from the gas was off by 0.38 eV on average (70% of their mean size), and too low in 16. Against seven measured activation energies of eliminations from silanes, halodisilanes and germanes in the gas, r²SCAN+rVV10 with zero-point terms was off by 0.18 eV on average (8%), and missed our mark on the changes between like reactions (0.28 eV off, or about 100% of their mean size). On those molecules ωB97M-V (7%) and CCSD(T) (5%) met our marks. The highest step of one atom's removal didn't predict the measured activation energies of eight whole etches of Si and SiO₂, and missed our mark. Three of those, all by halogens or their atoms, had a stage for which no path to a stable product was found, and the other five were off by 0.8 eV on average (about 80%). These checks, and any counts of repeated searches, are from calculations in our DFT code, another code. The quickest 26 of 28 steps that were searched afresh in both codes had the same sort of outcome, though in one a search found only a part of the path. Their r²SCAN+rVV10 barriers and other energies differed by a mean 0.018 eV (under 2%), and by at most 0.05 eV but for two reaction energies (0.13 and 0.28 eV), whose searches probably found different products. The other 2 weren't compared. RPBE has no dispersion term, so can put a state that dispersion binds, as it does a large adsorbed molecule, far too high. The methods' agreement is therefore also counted without it. A value “on a cluster” is a hybrid's on the slab, corrected to the named method on a cluster that is cut from it, and so isn't independent of that hybrid's."}, {"for": ["F₂"], "about": "Plane-wave PAW DFT on slabs in VASP 6.6.1, with no zero-point terms. A learned potential proposed the structures, r²SCAN+rVV10 converged them, and any other method is a single point on those. Where 17 saddles from the same search were set against experiments, mostly for small molecules on silicon and metals, r²SCAN+rVV10's energy from the gas was off by 0.38 eV on average (70% of their mean size), and too low in 16. Against seven measured activation energies of eliminations from silanes, halodisilanes and germanes in the gas, r²SCAN+rVV10 with zero-point terms was off by 0.18 eV on average (8%), and missed our mark on the changes between like reactions (0.28 eV off, or about 100% of their mean size). On those molecules ωB97M-V (7%) and CCSD(T) (5%) met our marks. The highest step of one atom's removal didn't predict the measured activation energies of eight whole etches of Si and SiO₂, and missed our mark. Three of those, all by halogens or their atoms, had a stage for which no path to a stable product was found, and the other five were off by 0.8 eV on average (about 80%). These checks, and any counts of repeated searches, are from calculations in our DFT code, another code. The quickest 26 of 28 steps that were searched afresh in both codes had the same sort of outcome, though in one a search found only a part of the path. Their r²SCAN+rVV10 barriers and other energies differed by a mean 0.018 eV (under 2%), and by at most 0.05 eV but for two reaction energies (0.13 and 0.28 eV), whose searches probably found different products. The other 2 weren't compared. RPBE has no dispersion term, so can put a state that dispersion binds, as it does a large adsorbed molecule, far too high. The methods' agreement is therefore also counted without it."}], "members": [{"member": "Cl₂", "note": "Its own record lists a doubt.", "r²SCAN+rVV10": -0.2, "HSE06-D3(BJ)": -0.21, "rev-vdW-DF2": -0.21, "RPBE": 0.11, "ωB97M-V on a cluster": -0.17}, {"member": "F₂", "note": "Its own record lists a doubt. A search for the etchant's first reaction there has a record of its own.", "r²SCAN+rVV10": -0.18, "HSE06-D3(BJ)": 0.05, "rev-vdW-DF2": -0.25, "RPBE": 0.0}, {"member": "HCl", "r²SCAN+rVV10": -0.2, "HSE06-D3(BJ)": -0.21, "rev-vdW-DF2": -0.18, "RPBE": 0.03, "ωB97M-V on a cluster": -0.19}, {"member": "HF", "r²SCAN+rVV10": -0.25, "HSE06-D3(BJ)": -0.12, "rev-vdW-DF2": -0.18, "RPBE": 0.33, "ωB97M-V on a cluster": -0.13}, {"member": "H₂O", "r²SCAN+rVV10": -0.31, "HSE06-D3(BJ)": -0.24, "rev-vdW-DF2": -0.27, "RPBE": 0.41, "ωB97M-V on a cluster": -0.26}], "agreement": {"margin": 0.03, "all methods but RPBE and ωB97M-V on a cluster": {"on_each_member's_sign": {"agree": 4, "disagree": 1}, "on_each_pair's_order": {"agree": 1, "disagree": 5, "too_close_to_tell": 4}}, "all methods": {"on_each_member's_sign": {"agree": 0, "disagree": 4, "too_close_to_tell": 1}, "on_each_pair's_order": {"agree": 0, "disagree": 9, "too_close_to_tell": 1}}, "HSE06-D3(BJ) against r²SCAN+rVV10": {"on_each_member's_sign": {"agree": 4, "disagree": 1}, "on_each_pair's_order": {"agree": 3, "disagree": 2, "too_close_to_tell": 5}, "mean_difference": 0.082, "mean_absolute_difference_as_percent_of_the_mean_size": 39.5, "mean_absolute_difference_in_changes_between_members_as_percent_of_their_mean_size": 200.0}, "rev-vdW-DF2 against r²SCAN+rVV10": {"on_each_member's_sign": {"agree": 5, "disagree": 0}, "on_each_pair's_order": {"agree": 3, "disagree": 1, "too_close_to_tell": 6}, "mean_difference": 0.01, "mean_absolute_difference_as_percent_of_the_mean_size": 18.4, "mean_absolute_difference_in_changes_between_members_as_percent_of_their_mean_size": 106.5}, "RPBE against r²SCAN+rVV10": {"on_each_member's_sign": {"agree": 0, "disagree": 3, "too_close_to_tell": 2}, "on_each_pair's_order": {"agree": 0, "disagree": 7, "too_close_to_tell": 3}, "mean_difference": 0.404, "mean_absolute_difference_as_percent_of_the_mean_size": 177.2, "mean_absolute_difference_in_changes_between_members_as_percent_of_their_mean_size": 461.3}, "ωB97M-V on a cluster against r²SCAN+rVV10": {"on_each_member's_sign": {"agree": 4, "disagree": 0}, "on_each_pair's_order": {"agree": 3, "disagree": 2, "too_close_to_tell": 1}, "mean_difference": 0.0525, "mean_absolute_difference_as_percent_of_the_mean_size": 21.9, "mean_absolute_difference_in_changes_between_members_as_percent_of_their_mean_size": 92.1}}}, {"quantity": "the reaction energy, in eV", "methods_and_checks": [{"for": ["Cl₂", "HCl", "HF", "H₂O"], "about": "Plane-wave PAW DFT on slabs in VASP 6.6.1, with no zero-point terms. A learned potential proposed the structures, r²SCAN+rVV10 converged them, and any other method is a single point on those. Where 17 saddles from the same search were set against experiments, mostly for small molecules on silicon and metals, r²SCAN+rVV10's energy from the gas was off by 0.38 eV on average (70% of their mean size), and too low in 16. Against seven measured activation energies of eliminations from silanes, halodisilanes and germanes in the gas, r²SCAN+rVV10 with zero-point terms was off by 0.18 eV on average (8%), and missed our mark on the changes between like reactions (0.28 eV off, or about 100% of their mean size). On those molecules ωB97M-V (7%) and CCSD(T) (5%) met our marks. The highest step of one atom's removal didn't predict the measured activation energies of eight whole etches of Si and SiO₂, and missed our mark. Three of those, all by halogens or their atoms, had a stage for which no path to a stable product was found, and the other five were off by 0.8 eV on average (about 80%). These checks, and any counts of repeated searches, are from calculations in our DFT code, another code. The quickest 26 of 28 steps that were searched afresh in both codes had the same sort of outcome, though in one a search found only a part of the path. Their r²SCAN+rVV10 barriers and other energies differed by a mean 0.018 eV (under 2%), and by at most 0.05 eV but for two reaction energies (0.13 and 0.28 eV), whose searches probably found different products. The other 2 weren't compared. RPBE has no dispersion term, so can put a state that dispersion binds, as it does a large adsorbed molecule, far too high. The methods' agreement is therefore also counted without it. A value “on a cluster” is a hybrid's on the slab, corrected to the named method on a cluster that is cut from it, and so isn't independent of that hybrid's."}, {"for": ["F₂"], "about": "Plane-wave PAW DFT on slabs in VASP 6.6.1, with no zero-point terms. A learned potential proposed the structures, r²SCAN+rVV10 converged them, and any other method is a single point on those. Where 17 saddles from the same search were set against experiments, mostly for small molecules on silicon and metals, r²SCAN+rVV10's energy from the gas was off by 0.38 eV on average (70% of their mean size), and too low in 16. Against seven measured activation energies of eliminations from silanes, halodisilanes and germanes in the gas, r²SCAN+rVV10 with zero-point terms was off by 0.18 eV on average (8%), and missed our mark on the changes between like reactions (0.28 eV off, or about 100% of their mean size). On those molecules ωB97M-V (7%) and CCSD(T) (5%) met our marks. The highest step of one atom's removal didn't predict the measured activation energies of eight whole etches of Si and SiO₂, and missed our mark. Three of those, all by halogens or their atoms, had a stage for which no path to a stable product was found, and the other five were off by 0.8 eV on average (about 80%). These checks, and any counts of repeated searches, are from calculations in our DFT code, another code. The quickest 26 of 28 steps that were searched afresh in both codes had the same sort of outcome, though in one a search found only a part of the path. Their r²SCAN+rVV10 barriers and other energies differed by a mean 0.018 eV (under 2%), and by at most 0.05 eV but for two reaction energies (0.13 and 0.28 eV), whose searches probably found different products. The other 2 weren't compared. RPBE has no dispersion term, so can put a state that dispersion binds, as it does a large adsorbed molecule, far too high. The methods' agreement is therefore also counted without it."}], "members": [{"member": "Cl₂", "note": "Its own record lists a doubt.", "r²SCAN+rVV10": -0.93, "HSE06-D3(BJ)": -0.94, "rev-vdW-DF2": -0.95, "RPBE": 0.66, "ωB97M-V on a cluster": -1.05}, {"member": "F₂", "note": "Its own record lists a doubt. A search for the etchant's first reaction there has a record of its own. It's to the lowest product found. The first search's product gives -6.42 eV in r²SCAN+rVV10. ", "r²SCAN+rVV10": -7.42, "HSE06-D3(BJ)": -7.13, "rev-vdW-DF2": -6.96, "RPBE": -6.06}, {"member": "HCl", "note": "It's to the lowest product found. The path's own is +0.43 eV in r²SCAN+rVV10. ", "r²SCAN+rVV10": 0.11, "HSE06-D3(BJ)": 0.08, "rev-vdW-DF2": 0.11, "RPBE": 1.14}, {"member": "HF", "note": "It's to the lowest product found. The path's own is -0.26 eV in r²SCAN+rVV10. ", "r²SCAN+rVV10": -0.91, "HSE06-D3(BJ)": -0.71, "rev-vdW-DF2": -0.76, "RPBE": -0.19}, {"member": "H₂O", "note": "It's to the lowest product found. The path's own is +0.13 eV in r²SCAN+rVV10. ", "r²SCAN+rVV10": -0.55, "HSE06-D3(BJ)": -0.42, "rev-vdW-DF2": -0.45, "RPBE": 0.3}], "agreement": {"margin": 0.03, "all methods but RPBE and ωB97M-V on a cluster": {"on_each_member's_sign": {"agree": 5, "disagree": 0}, "on_each_pair's_order": {"agree": 9, "disagree": 0, "too_close_to_tell": 1}}, "all methods": {"on_each_member's_sign": {"agree": 3, "disagree": 2}, "on_each_pair's_order": {"agree": 8, "disagree": 2}}, "HSE06-D3(BJ) against r²SCAN+rVV10": {"on_each_member's_sign": {"agree": 5, "disagree": 0}, "on_each_pair's_order": {"agree": 9, "disagree": 0, "too_close_to_tell": 1}, "mean_difference": 0.116, "mean_absolute_difference_as_percent_of_the_mean_size": 6.7, "mean_absolute_difference_in_changes_between_members_as_percent_of_their_mean_size": 5.5}, "rev-vdW-DF2 against r²SCAN+rVV10": {"on_each_member's_sign": {"agree": 5, "disagree": 0}, "on_each_pair's_order": {"agree": 9, "disagree": 0, "too_close_to_tell": 1}, "mean_difference": 0.138, "mean_absolute_difference_as_percent_of_the_mean_size": 7.4, "mean_absolute_difference_in_changes_between_members_as_percent_of_their_mean_size": 7.2}, "RPBE against r²SCAN+rVV10": {"on_each_member's_sign": {"agree": 3, "disagree": 2}, "on_each_pair's_order": {"agree": 8, "disagree": 1, "too_close_to_tell": 1}, "mean_difference": 1.11, "mean_absolute_difference_as_percent_of_the_mean_size": 55.9, "mean_absolute_difference_in_changes_between_members_as_percent_of_their_mean_size": 14.6}}}]}